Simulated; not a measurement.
{"formula": "Sr4PtZr3O12", "space_group": "P-1", "property": "surface energy and band edges", "of": {"face": "(1 0 0)", "terminations": ["O, with O at 0.13 Å and O at 0.94 Å beneath it as cut", "O, with O at 0.18 Å and O at 0.98 Å beneath it as cut"]}, "method": {"name": "r²SCAN on a slab, with HSE06 for the band edges that are marked so", "program": "dft", "known_error": "In our tests on ten faces, ionisation energies were on average 0.4 eV off in HSE06 and 0.8 in r²SCAN, and up to 1.1 and 1.7 too low (MgO), and seven faces' affinities 0.3 and 0.4 eV off on average, and up to 0.9 and 1.2; the surface energy is untested."}, "notes": ["The band edges are the crystal's own, and leave out the face's states in the gap, which either side may hold.", "The slab's two sides differ, so its energy and stress are their means, and any pair of numbers is in the order of the terminations.", "The slab is bare and stoichiometric. A learned potential (PET-OMat) chose its cut and starting positions, from which r²SCAN relaxed it, with its middle held. A reconstruction may have been missed.", "The values leave out spin–orbit coupling.", "The remaining notes are on the crystal's structure and ground state.", "In our tests on compounds of Rh, Ir, Pd, Pt or Au with oxygen or a halogen, the gap in r²SCAN was typically 30 to 50% narrower than HSE06's, which may itself be too wide."], "structure": {"cell": {"a": 5.745, "b": 5.752, "c": 8.155, "alpha": 90.06, "beta": 90.01, "gamma": 90.06}, "sites": [["Sr", "2i", 0.0016, 0.4746, 0.2431], ["Sr", "2i", 0.4957, 0.9778, 0.2435], ["Pt", "1a", 0, 0, 0], ["Zr", "1b", 0, 0, 0.5], ["Zr", "1e", 0.5, 0.5, 0], ["Zr", "1h", 0.5, 0.5, 0.5], ["O", "2i", 0.0609, 0.9885, 0.7547], ["O", "2i", 0.2017, 0.7021, 0.469], ["O", "2i", 0.2253, 0.7334, 0.0307], ["O", "2i", 0.2666, 0.2256, 0.0332], ["O", "2i", 0.2982, 0.2014, 0.4678], ["O", "2i", 0.437, 0.4852, 0.7509]], "relaxed_in": "r²SCAN", "starting_structure": "a guess, made by putting other elements into another crystal's structure, and relaxing or resizing it with learned potentials", "slab": {"atoms": 60, "thickness_A": 17.2, "surface_cell": {"a": 5.75, "b": 8.16, "gamma": 90.1}}}, "values": {"mean_surface_energy_J_per_m2": 1.46, "ionisation_energy_eV": [5.33, 5.55], "electron_affinity_eV": [3.22, 3.44], "ionisation_energy_hse06_eV": [6.12, 6.42], "electron_affinity_hse06_eV": [2.71, 3.01], "filled_surface_states_above_valence_top_eV": 0.25, "empty_surface_states_below_conduction_bottom_eV": 0.97, "mean_tensile_surface_stress_averaged_over_directions_N_per_m": 0.9, "outer_atoms_move_out_from_slab_middle_A": [{"O": -0.28}, {"O": -0.39}]}, "ground_state": {"method": "r²SCAN", "program": "dft", "energy_above_hull_meV_per_atom": 0, "magnetic_order": "none"}, "notes_on_the_results": {"notes": ["The cut breaks 12.8 Sr–O (2.53 to 2.96 Å), 6.4 Zr–O (2.08 to 2.09 Å) and 2.1 Pt–O (2.02 Å) bonds per nm², besides 4.3 Sr–O (3.20 to 3.21 Å) contacts, for the two new faces together."]}, "run_times": {"this_property": ["The learned potential PET-OMat, first guess at the structure, which DFT may not use (20 atoms): 9 s on 4 vCPUs (Intel Xeon).", "The learned potential PET-OMat, screening and relaxations of candidate slabs, 3 runs (at most 128 atoms): from 1.8 min (1 face) to 14 min (15 faces) on 16 vCPUs (AMD EPYC), summing to 19 min.", "r²SCAN single point, 20 runs: from 7 s (20 atoms, 60 k-points) to 2.9 min (60 atoms, 70 k-points, cell with vacuum) on 16 vCPUs, summing to 15 min.", "r²SCAN single point (20 atoms, 48 k-points): 21 s on 4 vCPUs (AMD EPYC).", "r²SCAN relaxation in a fixed cell, 6 runs (cell with vacuum): from 27 s (40 atoms, 9 k-points, 7 steps) to 65 s (60 atoms, 12 k-points, 9 steps) on 16 vCPUs (AMD EPYC), summing to 3.9 min.", "r²SCAN single point with band energies, 3 runs (60 atoms, cell with vacuum): from 94 s (16 k-points, bands at 38 k-points) to 2.2 min (20 k-points, bands at 29 k-points) on 16 vCPUs, summing to 5.6 min.", "r²SCAN single point with band energies, 2 runs (20 atoms, bands at 1 k-point): 13 s (36 k-points) and 19 s (32 k-points) on 4 vCPUs (AMD EPYC).", "HSE06 single point with band energies (20 atoms, 32 k-points, bands at 1 k-point): 55 s on 16 vCPUs (AMD EPYC).", "HSE06 single point, 3 runs (40 atoms, cell with vacuum): from 45 s (9 k-points) to 85 s (6 k-points) on 16 vCPUs (AMD EPYC), summing to 3.5 min.", "Together these used 13 vCPU-hours.", "These runs were for 3 cuts of its faces together."]}}